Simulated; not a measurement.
{"formula": "SrLaGaO4", "space_group": "I4mm", "property": "point defect", "of": {"defect": "Pr on La's site"}, "method": {"name": "r²SCAN supercell at one k-point, searched from several starting structures in PBEsol, corrected for its size, and set against HSE06's band edges, with the 4f electrons of Pr held in the core, as many as Pr³⁺ has", "program": "VASP 6.6.1, with our DFT code for the band edges and the permittivity, and pydefect 0.10.1 for the correction", "known_error": "This sort of defect wasn't checked systematically, but donors' levels deeper than 0.1 eV were 0.4 eV from measured ones on average, and anion vacancies' 0.6 eV; any level at which the 4f shell of Pr gains or loses an electron is missing, and so is any charge that needs one; formation energies were 0.5 eV off for Schottky and Frenkel pairs, nearly all in halides, and a like calculation of neutral oxygen vacancies was 0.8 eV off."}, "notes": ["Charges from +4 to −2 were calculated, in a supercell of 63 atoms whose images lie 10.3 Å apart. There, at one mean-value k-point, away from Γ, VASP relaxed 22 defect structures with PBEsol, and then, with r²SCAN, the best at each charge that the defect held. A relaxation stops, often at its first step in the second functional, once it is predicted to gain under 4 meV more in the first or 8 meV in the second, and that gain is counted. One that runs out of steps may have up to 50 meV left. The size correction (after Kumagai and Oba) uses a static permittivity of 21 to 29 by axis.", "The competing phases have Pr only as trivalent, so a real phase with another valence could raise the defect's least cost.", "An electron that might trap itself beside it wasn't sought. This Pr has no valence electron left to give once the defect's charge is 0, so at +2 the further holes are on the host's atoms. Only the nearest neighbours are listed, so longer bonds may be left out. HSE06 often makes so wide a gap too narrow, by a few tenths of an eV or, in the widest, by over 2 eV, so levels may lie further from one edge or both than is given, and one just inside the true gap may be missed. The edges' error also passes into the formation energies of charged states, and of those with a shallow or localised carrier.", "The remaining notes are on the crystal's structure and ground state.", "The gap in r²SCAN is typically 20 to 30% too narrow, by our tests."], "caution": "Some of these results are doubtful; see the notes after them.", "structure": {"cell": {"a": 3.849, "c": 12.575}, "sites": [["Sr", "2a", 0, 0, 0], ["La", "2a", 0, 0, 0.2836], ["Ga", "2a", 0, 0, 0.6353], ["O", "2a", 0, 0, 0.4739], ["O", "2a", 0, 0, 0.8068], ["O", "4b", 0, 0.5, 0.147]], "relaxed_in": "r²SCAN", "starting_structure": "a calculated one from the Materials Project"}, "values": {"host_band_gap_eV": 4.79, "stable_charges": [0], "further_charges_may_be_stable": true, "transition_levels": [], "formation_energy_with_fermi_level_at_valence_band_top_eV": {"0": -0.07}, "formation_energy_with_fermi_level_in_mid_gap_eV": -0.07, "growth_for_these_energies": {"favours_the_defect": "most", "chemical_potentials_from_elements_at_0_K_eV": {"Pr": -3.23, "La": -3.59}, "in_equilibrium_with": ["solid Sr₄Ga₂O₇ (structure by analogy)", "solid Sr₂Ga₂O₅ from the Materials Project", "solid Pr₃GaO₆ from the Materials Project"]}}, "ground_state": {"method": "r²SCAN", "program": "our DFT code", "energy_above_hull_meV_per_atom": 0, "magnetic_order": "none"}, "notes_on_the_results": {"notes": ["Aligned by the mean electrostatic potential, HSE06's valence-band top lies 0.75 eV below r²SCAN's, and its conduction-band bottom 0.28 eV above r²SCAN's, whose gap is 3.76 eV with the supercell's settings. Unless it is said below, a deep level stays put while those edges move, so its depth changes by that edge's shift.", "The charges' crossing (+2/0) lies 0.33 eV above the valence-band top.", "At a charge of 0, it has 9 O at 2.40 to 2.73 Å, where La had 9 O at 2.39 to 2.74 Å. At a charge of +2, it has 9 O at 2.34 to 2.81 Å, where La had 9 O at 2.39 to 2.74 Å, and one O atom has moved 2.0 Å towards the defect's site, and two O have formed a bond of 1.48 Å. At a charge of +1 the defect has the localised hole. 66% of its orbital is on one O, with 6% on another O nearby. The first O's bond to Ga, of 2.16 Å, lengthens by 0.32 Å, its bond to Sr, of 2.43 Å, shortens by 0.07 Å, its bond to Pr, of 2.71 Å, shortens by 0.05 Å, and its 3 bonds to La, of 2.72 to 2.77 Å, lengthen by between 0.04 and 0.20 Å. The O moves 0.21 Å relative to those neighbours.", "The following capture's numbers are only for information, and aren't settled, since the energy of one of its two charges isn't. At a charge of +1 the defect can capture an electron from the conduction-band bottom, which frees 4.16 eV. The atoms then move, by 2.6 amu^½ Å in mass-weighted distance, and give 0.95 eV to phonons, so the emission peaks at 3.20 eV. Of that relaxation, 0.38 eV is the correction for the cell's size, mostly for the ions' polarisation beyond it. The motion and its forces are only those within the cell. By the forces that set off that motion, the phonons' mean energy is 43 meV, and so the Huang–Rhys factor is 22. That makes the band 0.47 eV wide at half its height in the cold, and 0.58 eV at 300 K. The two states' parabolas cross 2.7 eV up, which is the classical barrier to capture without light. Any error in HSE06's gap passes into these energies.", "The 4f electrons of Pr are held in the core, so any band edge, level or trapping that they would bring is left out. Much of the conduction-band bottom lies on La, whose 4f levels r²SCAN misplaces, so the defect's levels are less sure than usual.", "A hole traps itself beside it by 0.63 eV, and in the perfect crystal by 0.59 eV, so the defect hardly binds it, and the energy and levels at a charge of +1 aren't counted. Whether a charge more positive than 0 is stable isn't known, since that turns on an energy that this method can't give.", "These numbers aren't settled, and are only for information. With the Fermi level at the valence-band top, the formation energy came out at −0.72 eV at a charge of +2 and −0.69 eV at +1. A localised carrier's energy is from an orbital of the distorted cell without it, and moves with its band edge from r²SCAN to HSE06. Counted from the valence-band top, the runs put the level (+2/+1) at 0.02 eV and the level (+1/0) at 0.63 eV.", "O₂ is taken as no richer than at 1000 K and 1 bar, and all else is at 0 K. When neutral it costs about nothing, so it mixes freely with the host."]}, "run_times": {"this_property": ["Our DFT code, r²SCAN single point (7 atoms, 100 k-points): 5 s on 4 vCPUs (Intel Xeon).", "Our DFT code, HSE06 single point with band energies (7 atoms, 75 k-points, bands at 4 k-points): 23 s on 16 vCPUs (Intel Xeon).", "Our DFT code, r²SCAN single point with band energies (7 atoms, 243 k-points, bands at 4 k-points): 5 s on 4 vCPUs (Intel Xeon).", "Our DFT code, r²SCAN DFPT Γ-point phonons, permittivity and Born charges with their ground state (7 atoms, 100 k-points, further k-points of its own for the field's response): 29 s on 4 vCPUs (AMD EPYC).", "pydefect, finite-size charge corrections, 25 runs: 2 to 5 s each on 4 vCPUs, summing to 64 s.", "Its runs, timed or not, include those on the perfect crystal, and any on an element, but not those behind its hull of competing phases."]}}